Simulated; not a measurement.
{"material": "I4/mmm In(110) on Fm-3m YB₁₂(100)", "family": "joints between two conductors", "design": {"substrate": "YB12", "film": "In", "fit": 1}, "method": "One abrupt interface between two stoichiometric slabs in vacuum, at 0 K, with the film strained to the substrate. Indices are on the axes of each space group's standard setting. Each crystal was relaxed beforehand in r²SCAN+rVV10 in VASP. The learned potential PET-MAD ranked its faces and endings, and with D3 chose the arrangement, and but for magnetic metals and some other magnets set the film's thinning and inner displacements and each slab's far face, which DFT holds as they are. r²SCAN+rVV10 in our DFT code (PAW, 480 eV, dipole correction) relaxed up to 6 Å on each side of the interface, and the same atoms of each slab alone, for up to three pairs of endings. The values are those of the pair with the highest work of separation less the cost of its two cuts, which is the potential's less what the bare slabs gain in DFT.", "check_against_measurements": {"summary": "The works were compared with published values for 30 pairs. The 6 pairs of solid elements, whose values rest on estimated surface energies, were 0.27 J/m² off (root mean square), but the 24 of a metal on a carbide, nitride or boride, mostly measured as liquid drops and then raised by 28% (the median by which the solid metals' calculated surface energies exceed their liquids' measured surface tensions), were 1.3 J/m² too high on average, and their differences hardly beat predicting none (1.15 against 1.26 J/m²). The work functions of 41 faces, nearly all of elements, were 0.31 eV off, and 0.11 eV too low on average. Works between other compounds, and the distance, are unchecked. About a fifth of the library was added after this comparison: most of its magnets, ordered alloys and semimetals, every crystal of over 24 atoms, and those with Pr, Nd or a noble gas.", "properties": {"work of separation": {"bar": "missed, with an error in a change of 1.18 J/m², against a bar of 0.45 and 1.44 for predicting no change", "least_change_taken_as_resolved": "1.45 J/m²"}, "contact potential": {"bar": "missed, with an error in a change of 0.41 eV, against a bar of 0.30 and 0.82 for predicting no change", "least_change_taken_as_resolved": "0.45 eV"}}}, "warnings": ["Nothing tests how far the two crystals would react in time, or whether this interface could be grown. Other faces, endings or oxygen contents can give very different values."], "caution": "Some of these results are doubtful; see the notes after them.", "substrate": {"formula": "YB12", "space_group": "Fm-3m", "face": "(100)", "cells_in_the_ending": 1, "outer_planes_before_relaxing": "B₄, B₄ at 1.2 Å, YB₄ at 2.5 Å", "on_the_relaxed_bare_face": "each element's outermost atom lies at a depth of 0.0 Å for B and 2.5 Å for Y", "bare_work_function_eV": 5.1}, "film": {"formula": "In", "space_group": "I4/mmm", "face": "(110)", "cells_in_the_ending": 1, "outer_planes_before_relaxing": "In, In at 2.3 Å", "note": "The lattice lengths are the unstrained crystal's, and the bare levels the strained film's.", "bare_work_function_eV": 4.08}, "fit": "5 cells of In(110) on 2 of YB₁₂(100), with [1-13] along [001], in 56.1 Å² and 103 atoms; the film is strained by +1.3% and +0.3% in the plane and −1.3% along its normal", "values": {"work_of_separation_J_per_m2": 2.15, "shortest_distance_across_A": 2.37, "contact_potential_eV": -1.02}, "standard_errors": {}, "definitions": {"work_of_separation_J_per_m2": "The energy to part the interface into two relaxed slabs, with the film still strained.", "shortest_distance_across_A": "The shortest distance between an atom of the substrate and one of the film.", "contact_potential_eV": "The film's work function less the substrate's, on the bare faces that join."}, "search": ["the learned potential PET-MAD, with D3's dispersion, relaxed 32 placings of 2 pairs of endings, and has a work of separation of 2.26 J/m² for this one", "YB₁₂ ends, before relaxing and in one cell of its face, in B₄, B₄ at 1.2 Å, YB₄ at 2.5 Å"], "other_endings": ["in the same DFT with YB₁₂ ending in YB₄, B₄ at 1.3 Å, B₄ at 2.5 Å, which ranks 0.90 J/m² behind: contact potential +0.50 eV and work of separation 1.17 J/m², with a bare work function of 3.58 eV for YB₁₂ and In–B nearest across (its joined cell's furthest atom, of In, moved 1.74 Å; less sure, for a rearranged joined cell and a slab that may have changed form)"], "bonding": "shortest distance across 2.37 Å (In–B, the film's atom first); contacts within 1.17 times their covalent radii and 0.7 Å of both atoms' shortest: In–B 25.0 per nm² at 2.37–2.64 Å", "structure": {"cell_A": [[5.295, 5.295, 0.0], [-5.295, 5.295, 0.0], [0.0, 0.0, 34.56]], "symbols": "Y B B B B B B B B B B B B Y B B B B B B B B B B B B Y B B B B B B B B B B B B Y B B B B B B B B B B B B Y B B B B B B B B B B B B Y B B B B B B B B B B B B In In In In In In In In In In In In In In In In In In In In In In In In In", "substrate_atoms": 78, "positions_from_the_learned_potential_A": [[2.63, 2.66, 6.82], [-1.58, 5.58, 6.7], [-3.25, 5.4, 6.94], [-0.1, 3.24, 6.96], [-0.28, 1.57, 6.69], [0.92, 0.94, 7.9], [4.36, 4.37, 7.9], [0.98, 4.31, 7.81], [-0.84, 6.13, 8.14], [-3.51, 7.04, 9.18], [-1.75, 8.8, 9.18], [1.76, 3.53, 9.15], [-1.72, 7.01, 9.31], [0.01, 10.58, 10.45], [0.88, 2.67, 10.44], [-0.83, 7.99, 10.47], [-2.69, 6.13, 10.47], [2.63, 4.42, 10.44], [3.54, 3.54, 11.71], [1.75, 1.75, 11.71], [-1.75, 7.05, 11.71], [1.75, 3.54, 11.71], [4.42, 4.43, 12.92], [0.87, 0.87, 12.92], [-0.9, 6.19, 12.91], [0.9, 4.39, 12.93], [2.64, 2.65, 14.08], [-1.78, 5.35, 14.2], [-3.51, 5.3, 14.19], [0.03, 3.51, 14.19], [-0.02, 1.78, 14.19], [1.01, 1.02, 15.4], [4.27, 4.28, 15.4], [0.69, 4.61, 15.61], [-0.69, 5.98, 15.62], [2.0, 2.0, 16.51], [3.28, 3.3, 16.51], [1.63, 3.67, 16.67], [-1.64, 6.93, 16.68], [2.63, 7.95, 6.82], [3.71, 5.58, 6.7], [2.04, 5.4, 6.94], [-0.1, 8.53, 6.96], [-0.28, 6.87, 6.69], [0.92, 6.23, 7.9], [-0.94, 4.37, 7.9], [0.98, 9.61, 7.81], [-0.84, 0.84, 8.14], [1.78, 7.04, 9.18], [-1.75, 3.51, 9.18], [1.76, 8.82, 9.15], [3.57, 7.01, 9.31], [0.01, 5.29, 10.45], [0.88, 7.96, 10.44], [-0.83, 2.69, 10.47], [2.6, 6.13, 10.47], [-2.67, 4.42, 10.44], [-1.75, 3.54, 11.71], [1.75, 7.05, 11.71], [3.54, 7.05, 11.71], [1.75, 8.84, 11.71], [-0.89, 4.41, 12.94], [0.88, 6.19, 12.94], [4.38, 6.2, 12.93], [0.91, 9.67, 12.95], [2.64, 7.95, 14.08], [3.51, 5.31, 14.19], [1.79, 5.26, 14.19], [-0.01, 8.8, 14.19], [-0.06, 7.08, 14.19], [1.01, 6.32, 15.36], [-1.02, 4.28, 15.36], [0.69, 9.9, 15.6], [4.6, 5.99, 15.61], [1.99, 7.3, 16.48], [-2.01, 3.29, 16.48], [1.63, 8.95, 16.65], [-1.64, 1.64, 16.66], [1.04, 3.18, 27.87], [-3.2, 6.35, 25.57], [1.04, 3.18, 23.26], [-2.72, 6.36, 20.94], [-0.02, 2.67, 18.02], [-1.08, 7.42, 27.87], [-0.02, 5.3, 25.57], [-1.08, 7.42, 23.26], [-0.03, 5.3, 19.69], [-0.0, 7.94, 18.02], [5.27, 5.3, 27.87], [1.04, 8.47, 25.57], [5.27, 5.3, 23.26], [1.03, 7.97, 20.94], [5.26, 5.3, 19.74], [-2.14, 4.24, 27.87], [-1.08, 2.12, 25.57], [-2.14, 4.24, 23.26], [-1.09, 2.63, 20.94], [-2.68, 5.28, 18.02], [2.1, 6.36, 27.87], [3.16, 4.24, 25.57], [2.1, 6.36, 23.26], [2.65, 4.25, 20.93], [2.63, 5.32, 18.02]], "relaxed_positions_A": [[2.63, 2.66, 6.82], [-1.58, 5.58, 6.7], [-3.25, 5.4, 6.94], [-0.1, 3.24, 6.96], [-0.28, 1.57, 6.69], [0.92, 0.94, 7.9], [4.36, 4.37, 7.9], [0.98, 4.31, 7.81], [-0.84, 6.13, 8.14], [-3.51, 7.04, 9.18], [-1.75, 8.8, 9.18], [1.76, 3.53, 9.15], [-1.72, 7.01, 9.31], [0.01, 10.58, 10.45], [0.88, 2.67, 10.44], [-0.83, 7.99, 10.47], [-2.69, 6.13, 10.47], [2.63, 4.42, 10.44], [3.54, 3.54, 11.71], [1.75, 1.75, 11.71], [-1.75, 7.05, 11.71], [1.75, 3.54, 11.71], [4.42, 4.44, 12.89], [0.86, 0.88, 12.9], [-0.91, 6.21, 12.94], [0.91, 4.39, 12.95], [2.64, 2.66, 14.11], [-1.78, 5.33, 14.21], [-3.53, 5.31, 14.21], [0.01, 3.52, 14.21], [-0.01, 1.78, 14.21], [1.02, 1.03, 15.45], [4.26, 4.28, 15.45], [0.68, 4.62, 15.65], [-0.69, 5.99, 15.66], [2.0, 2.01, 16.55], [3.28, 3.3, 16.55], [1.61, 3.68, 16.72], [-1.63, 6.93, 16.73], [2.63, 7.95, 6.82], [3.71, 5.58, 6.7], [2.04, 5.4, 6.94], [-0.1, 8.53, 6.96], [-0.28, 6.87, 6.69], [0.92, 6.23, 7.9], [-0.94, 4.37, 7.9], [0.98, 9.61, 7.81], [-0.84, 0.84, 8.14], [1.78, 7.04, 9.18], [-1.75, 3.51, 9.18], [1.76, 8.82, 9.15], [3.57, 7.01, 9.31], [0.01, 5.29, 10.45], [0.88, 7.96, 10.44], [-0.83, 2.69, 10.47], [2.6, 6.13, 10.47], [-2.67, 4.42, 10.44], [-1.75, 3.54, 11.71], [1.75, 7.05, 11.71], [3.54, 7.05, 11.71], [1.75, 8.84, 11.71], [-0.89, 4.43, 12.91], [0.87, 6.18, 12.91], [4.38, 6.22, 12.95], [0.91, 9.68, 12.96], [2.64, 7.95, 14.11], [3.52, 5.31, 14.21], [1.77, 5.29, 14.21], [-0.02, 8.82, 14.21], [-0.04, 7.08, 14.21], [1.02, 6.33, 15.43], [-1.03, 4.28, 15.43], [0.68, 9.91, 15.65], [4.6, 5.99, 15.66], [2.0, 7.31, 16.54], [-2.01, 3.3, 16.54], [1.62, 8.98, 16.72], [-1.63, 1.63, 16.73], [1.05, 3.19, 28.2], [-3.19, 6.36, 25.9], [1.05, 3.19, 23.59], [-2.75, 6.19, 21.16], [-0.02, 2.69, 18.13], [-1.07, 7.42, 28.2], [-0.01, 5.3, 25.9], [-1.07, 7.43, 23.59], [-0.02, 5.31, 19.87], [0.01, 7.93, 18.13], [5.28, 5.31, 28.2], [1.05, 8.48, 25.9], [5.28, 5.31, 23.59], [0.89, 7.98, 21.15], [5.27, 5.31, 19.76], [-2.13, 4.25, 28.2], [-1.07, 2.13, 25.9], [-2.13, 4.25, 23.59], [-0.93, 2.64, 21.15], [-2.64, 5.3, 18.13], [2.11, 6.37, 28.2], [3.17, 4.24, 25.9], [2.11, 6.37, 23.59], [2.71, 4.42, 21.16], [2.61, 5.3, 18.13]], "largest_force_eV_per_A": 0.063}, "notes_on_the_results": {"warnings": ["The joined cell has rearranged, moving an atom of In in In by 1.5 Å, and another search could end elsewhere.", "The calculated cell of In differs in shape from its measured one by over 5%, so the fit and the strains may not be the real crystal's.", "In the joined cell, through much of the slab of In, some distances between neighbours have changed by about 0.4 Å beyond any strain, so it may no longer have the structure that is named."]}, "run_times": ["structure search with the learned potential PET-MAD and D3 (103 atoms): 221 s on 16 vCPUs (AMD EPYC).", "r²SCAN+rVV10 relaxation of a slab in our DFT code, 5 runs (25 to 103 atoms): 45 to 412 s each on 16 vCPUs (AMD EPYC, Intel Xeon).", "r²SCAN+rVV10 single point of a slab in our DFT code, 5 runs (25 to 103 atoms): 18 to 97 s each on 16 vCPUs (AMD EPYC)."]}